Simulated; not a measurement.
{"material": "Pm-3m TiIr₃(111) on P6₃/mmc Sm(0001)", "family": "joints between two conductors", "design": {"substrate": "Sm", "film": "TiIr3", "fit": 1}, "method": "One abrupt interface between two stoichiometric slabs in vacuum, at 0 K, with the film strained to the substrate. Indices are on the axes of each space group's standard setting. Each crystal was relaxed beforehand in r²SCAN+rVV10 in VASP. The learned potential PET-MAD ranked its faces and endings, and with D3 chose the arrangement, and but for magnetic metals and some other magnets set the film's thinning and inner displacements and each slab's far face, which DFT holds as they are. r²SCAN+rVV10 in our DFT code (PAW, 480 eV, dipole correction) relaxed up to 6 Å on each side of the interface, and the same atoms of each slab alone, for up to three pairs of endings. The values are those of the pair with the highest work of separation less the cost of its two cuts, which is the potential's less what the bare slabs gain in DFT.", "check_against_measurements": {"summary": "The works were compared with published values for 30 pairs. The 6 pairs of solid elements, whose values rest on estimated surface energies, were 0.27 J/m² off (root mean square), but the 24 of a metal on a carbide, nitride or boride, mostly measured as liquid drops and then raised by 28% (the median by which the solid metals' calculated surface energies exceed their liquids' measured surface tensions), were 1.3 J/m² too high on average, and their differences hardly beat predicting none (1.15 against 1.26 J/m²). The work functions of 41 faces, nearly all of elements, were 0.31 eV off, and 0.11 eV too low on average. Works between other compounds, and the distance, are unchecked. About a fifth of the library was added after this comparison: most of its magnets, ordered alloys and semimetals, every crystal of over 24 atoms, and those with Pr, Nd or a noble gas.", "properties": {"work of separation": {"bar": "missed, with an error in a change of 1.18 J/m², against a bar of 0.45 and 1.44 for predicting no change", "least_change_taken_as_resolved": "1.45 J/m²"}, "contact potential": {"bar": "missed, with an error in a change of 0.41 eV, against a bar of 0.30 and 0.82 for predicting no change", "least_change_taken_as_resolved": "0.45 eV"}}}, "known_limit": "Where our DFT code holds a lanthanide's 4f shell in the core, it uses pslibrary's PAW files with an added f projector. That projector was set by agreement with VASP, so a repeat in VASP isn't wholly independent.", "warnings": ["The 4f electrons of Sm are held in the core, as for a trivalent atom, by pslibrary's PAW files with an added f projector that was set by agreement with VASP.", "Nothing tests how far the two crystals would react in time, or whether this interface could be grown. Other faces, endings or oxygen contents can give very different values."], "substrate": {"formula": "Sm", "space_group": "P6_3/mmc", "lattice_lengths_A": [3.631, 3.631, 11.685], "face": "(0001)", "cells_in_the_ending": 1, "outer_planes_before_relaxing": "Sm, Sm at 2.9 Å", "bare_work_function_eV": 3.37}, "film": {"formula": "TiIr3", "space_group": "Pm-3m", "lattice_lengths_A": [3.841, 3.841, 3.841], "face": "(111)", "cells_in_the_ending": 1, "outer_planes_before_relaxing": "TiIr₃, TiIr₃ at 2.2 Å", "on_the_relaxed_bare_face": "each element's outermost atom lies at a depth of 0.0 Å for Ir and 0.0 Å for Ti", "note": "The lattice lengths are the unstrained crystal's, and the bare levels the strained film's.", "bare_work_function_eV": 5.02}, "fit": "3 cells of TiIr₃(111) on 7 of Sm(0001), with [11-2] along [5-4-10], in 79.9 Å² and 100 atoms; the film is strained by +2.1% and +2.1% in the plane and −0.8% along its normal", "values": {"work_of_separation_J_per_m2": 3.98, "shortest_distance_across_A": 2.67, "contact_potential_eV": 1.65}, "standard_errors": {}, "definitions": {"work_of_separation_J_per_m2": "The energy to part the interface into two relaxed slabs, with the film still strained.", "shortest_distance_across_A": "The shortest distance between an atom of the substrate and one of the film.", "contact_potential_eV": "The film's work function less the substrate's, on the bare faces that join."}, "search": ["the learned potential PET-MAD, with D3's dispersion, relaxed 32 placings, and has a work of separation of 4.25 J/m² for this one", "Sm ends, before relaxing and in one cell of its face, in Sm, Sm at 2.9 Å", "TiIr₃ ends, before relaxing and in one cell of its face, in TiIr₃, TiIr₃ at 2.2 Å", "the potential has no spin, and was given Y in place of Sm"], "other_endings": [], "bonding": "shortest distance across 2.67 Å (Ir–Sm, the film's atom first); contacts within 1.17 times their covalent radii and 0.7 Å of both atoms' shortest: Ir–Sm 16.3 per nm² at 2.67–3.38 Å, Ti–Sm 5.0 per nm² at 2.84–3.40 Å", "structure": {"cell_A": [[-1.816, 9.435, 0.0], [-7.263, -6.29, 0.0], [0.0, 0.0, 35.84]], "symbols": "Sm Sm Sm Sm Sm Sm Sm Sm Sm Sm Sm Sm Sm Sm Sm Sm Sm Sm Sm Sm Sm Sm Sm Sm Sm Sm Sm Sm Ti Ir Ir Ir Ti Ir Ir Ir Ti Ir Ir Ir Ti Ir Ir Ir Ti Ir Ir Ir Ti Ir Ir Ir Ti Ir Ir Ir Ti Ir Ir Ir Ti Ir Ir Ir Ti Ir Ir Ir Ti Ir Ir Ir Ti Ir Ir Ir Ti Ir Ir Ir Ti Ir Ir Ir Ti Ir Ir Ir Ti Ir Ir Ir Ti Ir Ir Ir Ti Ir Ir Ir", "substrate_atoms": 28, "positions_from_the_learned_potential_A": [[-5.45, -1.06, 6.94], [-5.44, -3.14, 9.72], [-3.65, -2.07, 12.59], [-5.34, -3.21, 15.58], [-7.26, 2.09, 6.94], [-7.26, 0.0, 9.72], [-5.45, 1.04, 12.6], [-7.41, -0.01, 15.58], [-3.63, 2.09, 6.94], [-3.63, 0.0, 9.72], [-1.79, 1.04, 12.62], [-3.59, 0.14, 15.57], [-5.45, 5.23, 6.94], [-5.44, 3.15, 9.72], [-3.64, 4.2, 12.65], [-5.49, 3.02, 15.54], [-7.26, -4.2, 6.94], [-9.07, 3.15, 9.72], [-7.29, 4.19, 12.63], [-0.03, 0.01, 15.58], [-1.81, 5.23, 6.94], [-1.81, 3.15, 9.72], [-7.25, -2.08, 12.6], [-1.7, 3.18, 15.52], [-1.81, -1.06, 6.94], [-3.63, 6.29, 9.72], [-1.82, 7.38, 12.62], [-3.71, 6.42, 15.53], [-2.92, 1.11, 28.81], [-6.57, -2.05, 28.9], [-1.99, 3.73, 28.9], [-7.47, -4.63, 28.9], [-7.77, -3.08, 26.82], [-4.13, 0.07, 26.76], [-1.41, 0.59, 26.76], [-3.22, 2.69, 26.76], [-3.53, 4.26, 24.56], [-1.71, 2.17, 24.56], [-4.44, 1.64, 24.56], [-8.07, -1.5, 24.56], [-2.94, 1.12, 22.44], [-6.55, -2.03, 22.34], [-2.01, 3.74, 22.34], [-7.46, -4.64, 22.37], [-7.79, -3.06, 20.14], [-4.11, 0.06, 20.14], [-1.46, 0.6, 20.24], [-3.22, 2.68, 20.14], [-3.53, 4.26, 18.11], [-1.7, 2.07, 17.95], [-4.43, 1.64, 17.86], [-8.06, -1.54, 17.87], [-6.55, 5.31, 28.81], [-2.94, 8.43, 28.9], [-3.8, -1.52, 28.9], [-3.84, 5.86, 28.9], [-4.14, 7.41, 26.82], [-7.76, 4.26, 26.76], [-5.04, 4.79, 26.76], [-5.04, -2.55, 26.76], [-5.34, -0.98, 24.56], [-5.34, 6.36, 24.56], [-6.25, -3.6, 24.56], [-2.62, -0.46, 24.56], [-6.54, 5.32, 22.44], [-2.92, 8.45, 22.37], [-3.82, -1.5, 22.34], [-3.82, 5.84, 22.34], [-4.13, 7.38, 20.12], [-7.71, 4.3, 20.25], [-5.04, 4.79, 20.15], [-5.04, -2.56, 20.15], [-5.35, -0.98, 18.14], [-3.54, -3.05, 17.86], [-6.35, -3.64, 18.0], [-2.52, -0.53, 17.95], [-8.37, 0.07, 28.81], [-4.76, 3.19, 28.9], [-7.43, 2.68, 28.9], [-5.65, 0.62, 28.9], [-5.96, 2.17, 26.82], [-2.32, 5.31, 26.76], [-6.85, -0.46, 26.76], [-8.67, 1.64, 26.76], [-8.97, 3.21, 24.56], [-7.16, 1.12, 24.56], [-2.62, 6.88, 24.56], [-6.25, 3.74, 24.56], [-8.36, 0.05, 22.44], [-4.74, 3.21, 22.34], [-7.45, 2.68, 22.37], [-5.64, 0.59, 22.34], [-5.92, 2.17, 20.12], [-2.31, 5.31, 20.14], [-6.86, -0.44, 20.14], [-8.65, 1.58, 20.24], [-8.95, 3.21, 18.37], [-7.12, 1.22, 17.95], [-2.52, 6.91, 17.91], [-6.31, 3.8, 17.96]], "relaxed_positions_A": [[-5.45, -1.06, 6.94], [-5.44, -3.14, 9.72], [-3.64, -2.12, 12.56], [-5.32, -3.2, 15.65], [-7.26, 2.09, 6.94], [-7.26, 0.0, 9.72], [-5.44, 1.02, 12.58], [-7.4, -0.05, 15.65], [-3.63, 2.09, 6.94], [-3.63, 0.0, 9.72], [-1.82, 1.01, 12.6], [-3.58, 0.15, 15.65], [-5.45, 5.23, 6.94], [-5.44, 3.15, 9.72], [-3.63, 4.19, 12.68], [-5.51, 3.0, 15.57], [-7.26, -4.2, 6.94], [-9.07, 3.15, 9.72], [-7.28, 4.17, 12.61], [-0.0, 0.03, 15.49], [-1.81, 5.23, 6.94], [-1.81, 3.15, 9.72], [-7.26, -2.13, 12.55], [-1.67, 3.16, 15.53], [-1.81, -1.06, 6.94], [-3.63, 6.29, 9.72], [-1.8, 7.33, 12.6], [-3.7, 6.47, 15.56], [-2.92, 1.11, 28.86], [-6.57, -2.06, 28.95], [-1.99, 3.72, 28.95], [-7.47, -4.63, 28.95], [-7.77, -3.08, 26.86], [-4.13, 0.06, 26.81], [-1.41, 0.59, 26.81], [-3.22, 2.68, 26.81], [-3.53, 4.25, 24.6], [-1.71, 2.16, 24.6], [-4.44, 1.63, 24.6], [-8.07, -1.51, 24.6], [-2.93, 1.12, 22.45], [-6.55, -2.04, 22.39], [-2.01, 3.73, 22.39], [-7.45, -4.65, 22.41], [-7.79, -3.07, 20.22], [-4.12, 0.05, 20.19], [-1.43, 0.59, 20.26], [-3.22, 2.69, 20.18], [-3.52, 4.25, 18.14], [-1.71, 2.07, 17.99], [-4.43, 1.65, 17.94], [-8.05, -1.55, 17.95], [-6.55, 5.3, 28.86], [-2.94, 8.43, 28.95], [-3.8, -1.52, 28.95], [-3.84, 5.85, 28.95], [-4.14, 7.4, 26.86], [-7.76, 4.25, 26.81], [-5.04, 4.78, 26.81], [-5.04, -2.56, 26.81], [-5.34, -0.99, 24.6], [-5.34, 6.35, 24.6], [-6.25, -3.61, 24.6], [-2.62, -0.46, 24.6], [-6.54, 5.31, 22.45], [-2.93, 8.44, 22.41], [-3.82, -1.51, 22.39], [-3.83, 5.83, 22.39], [-4.12, 7.37, 20.2], [-7.74, 4.27, 20.27], [-5.03, 4.78, 20.18], [-5.05, -2.56, 20.2], [-5.34, -0.99, 18.19], [-3.52, -3.07, 17.93], [-6.36, -3.66, 18.06], [-2.52, -0.54, 18.03], [-8.37, 0.06, 28.86], [-4.76, 3.18, 28.95], [-7.43, 2.67, 28.95], [-5.65, 0.61, 28.95], [-5.96, 2.16, 26.86], [-2.32, 5.3, 26.81], [-6.85, -0.46, 26.81], [-8.67, 1.63, 26.81], [-8.97, 3.21, 24.6], [-7.16, 1.11, 24.6], [-2.62, 6.88, 24.6], [-6.25, 3.73, 24.6], [-8.36, 0.05, 22.45], [-4.74, 3.2, 22.39], [-7.45, 2.67, 22.41], [-5.64, 0.59, 22.39], [-5.92, 2.17, 20.2], [-2.31, 5.3, 20.18], [-6.84, -0.45, 20.19], [-8.65, 1.61, 20.26], [-8.96, 3.19, 18.33], [-7.12, 1.2, 18.03], [-2.51, 6.91, 17.96], [-6.31, 3.8, 18.0]], "largest_force_eV_per_A": 0.066}, "run_times": ["structure search with the learned potential PET-MAD and D3 (100 atoms): 141 s on 16 vCPUs (AMD EPYC).", "r²SCAN+rVV10 relaxation of a slab in our DFT code, 2 runs (72 to 100 atoms): 106 to 242 s each on 16 vCPUs (Intel Xeon).", "r²SCAN+rVV10 single point of a slab in our DFT code, 2 runs (72 to 100 atoms): 119 to 333 s each on 16 vCPUs (Intel Xeon).", "r²SCAN+rVV10 relaxation of a slab in our DFT code (28 atoms): 196 s on 16 vCPUs (AMD EPYC).", "r²SCAN+rVV10 single point of a slab in our DFT code (28 atoms): 119 s on 16 vCPUs (Intel Xeon)."]}